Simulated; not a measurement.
{"formula": "Y2Co2SnC", "space_group": "Immm", "property": "relaxed structure and formation energy", "method": {"name": "r²SCAN", "program": "dft", "known_error": "On alloys and other crystals with few anions or none in our tests, it missed measured formation enthalpies by 0.05 eV per atom and volumes by 1.5% on average. Its competing phases and elements may have used any of our builds. Put on one zero, their energies agreed within 0.13 meV per atom in nine of ten, but about one magnetic run in fifty ended in another state."}, "notes": ["A learned potential took the relaxation's first steps, and DFT finished it. No distortion of lower symmetry was looked for, except any that an order of spins or orbitals brings, so the crystal may be unstable against one.", "The values with spin–orbit coupling rest on a further run, with no atom moved. All the others leave it out.", "The hull is built from a list of measured and predicted phases of these elements, in the same method. Most of those were relaxed by a learned potential and then loosely by DFT, which in a few left the potential's cell as it was.", "In our tests the cohesive energies of 22 transition metals missed by 0.4 eV per atom on average, and a compound carries its elements' errors in proportion.", "The states at the Fermi level are averaged over about 0.1 eV.", "Our list of phases has no other structure of this formula, so none was compared.", "r²SCAN puts the magnetic metals Cr, Fe and Co too low in energy beside many of their compounds, so one that has been made can seem unstable, most of all where that element is among its competing phases. In our tests, the formation energies of CoSb, Co₂P, Zr₂Co, HfCo₂, FeGe, FeSi and Cr₃Si lay about 0.1 to 0.2 eV per atom above measured ones, but those of Pt's alloys with Cr or Fe (CrPt₃, FePt, FePt₃ and Fe₃Pt) lay about as far below. r²SCAN puts grey tin, the reference for Sn, about 0.1 eV per atom too far below white tin, the metal (against the real difference in Mehl et al., arXiv:2010.07168). So a metal's formation energy can be about 0.1 eV too high for each Sn atom, as our fit to measured intermetallics also finds, with a wide scatter. That changes its energy above the hull only where elemental Sn is a competing phase."], "values": {"formation_energy_eV_per_atom": -0.388, "energy_above_hull_meV_per_atom": 120, "cohesive_energy_eV_per_atom": 5.15, "band_gap_eV": 0.0, "states_at_fermi_level_per_eV_per_atom": 0.62, "unenhanced_sommerfeld_coefficient_mJ_per_K2_per_mol_of_atoms": 1.46, "density_g_per_cm3": 6.52, "volume_Å3_per_atom": 18.11, "magnetic_order": "none", "formation_energy_with_spin_orbit_eV_per_atom": -0.389, "band_gap_with_spin_orbit_eV": 0.0, "states_at_fermi_level_with_spin_orbit_per_eV_per_atom": 0.62, "dimensions_of_bonding": 3, "is_polar": false, "nearest_neighbours_Å": {"Co–C": 1.72, "Co–Sn": 2.49, "Y–C": 2.63}, "neighbours": {"Y": "2 C at 2.63 Å (103° apart), 6 Co (2 at 2.94 and 4 at 3.15 Å), 1 Y at 3.26 Å and 4 Sn (2 at 3.31 and 2 at 3.52 Å)", "Co": "1 C at 1.72 Å, 2 Sn at 2.49 Å, 1 Co at 2.79 Å and 6 Y (2 at 2.94 and 4 at 3.15 Å)", "Sn": "4 Co at 2.49 Å and 8 Y (4 at 3.31 and 4 at 3.52 Å)", "C": "2 Co at 1.72 Å (180° apart) and 4 Y at 2.63 Å [CCo₂Y₄ octahedron, angles 77 to 103°]"}, "lowest_mixture_of_other_formulas": [{"formula": "Y4Sn2C", "space_group": "I4/mmm", "share_of_atoms": 0.292, "formation_energy_eV_per_atom": -0.835, "structure_is_from": "OQMD"}, {"formula": "Co", "share_of_atoms": 0.271}, {"formula": "YCoC2", "space_group": "Cc", "share_of_atoms": 0.25, "formation_energy_eV_per_atom": -0.387, "structure_is_by_analogy": true}, {"formula": "Y5Sn4", "space_group": "Pnma", "share_of_atoms": 0.188, "formation_energy_eV_per_atom": -0.891, "structure_is_from": "the Materials Project"}], "energy_above_that_mixture_meV_per_atom": 120}, "structure": {"cell": {"a": 4.136, "b": 6.23, "c": 8.435}, "sites": [["Y", "4i", 0, 0, 0.3065], ["Co", "4g", 0, 0.224, 0], ["Sn", "2b", 0, 0.5, 0.5], ["C", "2d", 0.5, 0, 0.5]], "relaxed_in": "r²SCAN", "before_relaxation": {"source": "a calculated one, made by putting other elements into a structure from the Materials Project or the Crystallography Open Database and relaxing it with the learned potential PET-OMat", "space_group": "Immm", "cell": {"a": 4.153, "b": 6.305, "c": 8.404}, "sites": [["Y", "4i", 0, 0, 0.3091], ["Co", "4g", 0, 0.2234, 0], ["Sn", "2b", 0, 0.5, 0.5], ["C", "2d", 0.5, 0, 0.5]]}}, "notes_on_the_results": {"notes": ["The formation energy is relative to hcp Y (ferromagnetic in r²SCAN, unlike the real metal; the moments lower that metal by about 40 meV per Y atom), ferromagnetic fcc Co (lower in r²SCAN than its usual form), grey Sn and graphite.", "No lower state came from starting with parallel or opposed spins."]}, "run_times": {"relaxation_and_ground_state": ["r²SCAN single point, 9 runs: from 10 s (6 atoms, 288 k-points, light settings) to 58 s (12 atoms, 144 k-points, spin-polarised, light settings) on 4 vCPUs (Intel Xeon), summing to 3.9 min.", "r²SCAN single point, 2 runs (12 atoms, 144 k-points, spin-polarised, light settings): 17 to 23 s each on 16 vCPUs (Intel Xeon).", "r²SCAN relaxation (6 atoms, 360 k-points, 6 steps): 28 s on 4 vCPUs (Intel Xeon).", "r²SCAN single point with band energies (6 atoms, 576 k-points, bands at 331 k-points): 19 s on 16 vCPUs (Intel Xeon).", "r²SCAN single point with density of states (6 atoms, 256 k-points, 2,048-point k-mesh for the density of states): 16 s on 4 vCPUs (Intel Xeon).", "r²SCAN+SOC single point with density of states (6 atoms, 256 k-points, 2,048-point k-mesh for the density of states): 28 s on 16 vCPUs (Intel Xeon).", "Together these used 42 vCPU-minutes."]}}